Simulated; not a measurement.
{"material": "amorphous SiO₂/largely crystalline HfO₂ with an oxide layer of 75% Sc and 25% Ge", "family": "dipole layers between amorphous silica and largely crystalline hafnia", "design": {"dopant": "Ge", "codopant": "Sc", "share": 75}, "added_cations_1e14_per_cm2": {"Ge": 1.81, "Sc": 5.44}, "method": "Learned potentials made this structure. NEP89 quenched the two films, and PET-MAD relaxed them, and then, with every mass set to 25 u, melted the middle of the stack at 5000 K, held it at 3200 K for 4.5 ps, cooled it to 1400 K in 9 ps and then to 100 K, and relaxed it. r²SCAN at 500 eV (PAW, Γ point, dipole correction) then relaxed it for up to 12 steps, towards 0.12 eV/Å. Atoms tagged 0 stayed where the potentials put them, and those tagged 2 moved as one body. The undoped stacks' and crystalline oxides' values were calculated beforehand in the DFT code, with the same PAW files. A threshold shift is the vacuum step of a blank, which is the same stack with a layer of HfO₂, less this stack's.", "check_against_measurements": "This method missed its check: for six elements, differences between mean shifts were 0.32 V off, where 0.25 was allowed and predicting no change gives 0.44. That supports a large change's direction, and not its size. The other quantities are unchecked. No measured shift was compared for Ge. Measured with Sc alone, in other stacks: −0.05 V for a whole film of its oxide, with fixed charge taken out (Adachi et al., ECS Transactions 11(4), 157, 2007).", "limits": "There is no silicon channel, gate metal or fixed charge, and the layer was put at the interface by hand. The potentials have no explicit long-range electrostatics. PET-MAD's energies favour large dipoles more than r²SCAN's do, so it probably exaggerates differences between layers. The slab's free faces can set its gap. The melt's height is fixed by an assumed volume for each oxide, which the added thickness mostly repeats.", "note": "This is one small glass. Its step scatters from glass to glass by 0.6 to 1.2 V, depending on the layer, so only the mean of many is a prediction. A state's shares are as the DFT code divides it among the atoms, and another division would give other shares.", "zero_of_the_shifts": "The blank only adds HfO₂ to HfO₂, which should shift nothing, yet its vacuum step lies 0.26 ± 0.05 V from that of the stack with no layer, for an unknown cause. So the zero of these shifts is unsure by about that much, and those from the blank were mostly more negative than the measured ones. This layer's mean shift is negative from the blank and positive from the stack with no layer, so the calculation doesn't show which way it moves a threshold.", "threshold_shift_of_all_cells_V": {"mean": -0.05, "standard_error": 0.074, "cells": 128, "mean_from_the_stack_with_no_layer": 0.215}, "r2SCAN": {"vacuum_step_hafnia_less_silica_eV": -1.215, "slab_gap_eV": 3.609, "highest_filled_state_shares": {"O": 0.96, "Si": 0.0, "Hf": 0.04, "Ge": 0.0, "Sc": 0.0}, "lowest_empty_state_shares": {"O": 0.41, "Si": 0.01, "Hf": 0.3, "Ge": 0.03, "Sc": 0.26}, "threshold_shift_V": 0.125, "largest_force_left_eV_per_angstrom": 0.06, "dopants": {"Ge": {"effective_coordination_number": 3.99, "oxygen_bond_angstrom": 1.759, "share_of_its_oxygens_on_Si": 0.38, "share_of_its_oxygens_on_Hf": 0.25}, "Sc": {"effective_coordination_number": 5.08, "oxygen_bond_angstrom": 2.093, "share_of_its_oxygens_on_Si": 0.1, "share_of_its_oxygens_on_Hf": 0.76}}, "Si_O_Si_bridges": 43, "oxygens_on_one_Si": 10, "O_O_bonds": 0}, "structure_from_the_learned_potentials": {"cell_angstrom": [10.5, 10.5, 29.0], "elements": "O O O Si O O Si Si O O O O O O Si O O Si Si O O O Si O O Si Si Si Si O O O Si Si O O O O O O O O O Si O Si O O O O O O Si Si Si O Si O Si O Si O O Si O Si Si O O O O O O O Hf Hf O O O Hf O O O Hf O Hf Hf O O O O Hf O Hf O O Hf O Hf O Hf O O Hf O Hf O O O O O O Hf O O O O Hf Hf Hf O O O O O Hf O Hf O O O Hf Hf Hf O O Hf O Hf O O O O O O O Ge Sc O O Sc O Sc Sc O O Ge O Sc O O Sc O O O", "tags": "010101000100110001111001111100000010100001110011001100111000000011110011212111122111122221111111211112222122122221112211222111121211211221221121111111111111111111111", "positions_angstrom": [[1.491, 1.993, 9.019], [2.463, 3.611, 10.723], [9.067, 2.102, 5.513], [5.857, 8.088, 13.627], [9.126, 8.83, 7.67], [0.572, 4.164, 12.648], [10.117, 4.784, 8.394], [3.852, 3.66, 6.682], [1.049, 8.034, 7.737], [4.314, 9.284, 10.397], [8.272, 7.332, 5.67], [5.706, 0.946, 8.24], [7.692, 2.274, 9.768], [0.173, 10.17, 9.161], [5.2, 6.271, 7.296], [8.322, 10.027, 5.475], [3.523, 3.583, 8.242], [0.803, 0.886, 9.982], [2.14, 3.851, 12.29], [0.723, 7.987, 12.499], [6.437, 9.203, 12.604], [2.605, 4.09, 5.769], [10.39, 8.672, 8.673], [2.561, 2.507, 13.126], [9.4, 6.194, 11.992], [9.014, 2.906, 10.488], [7.649, 9.914, 11.81], [9.549, 4.701, 12.635], [1.323, 4.971, 6.144], [8.034, 4.657, 5.866], [4.728, 7.453, 6.29], [4.507, 6.543, 8.744], [7.152, 0.854, 8.991], [3.943, 8.838, 6.586], [2.815, 7.306, 10.569], [4.949, 4.838, 6.592], [9.827, 4.275, 9.907], [9.481, 3.463, 7.69], [6.614, 1.457, 5.794], [8.233, 0.871, 7.772], [0.058, 4.29, 5.404], [7.24, 10.303, 10.252], [8.846, 7.626, 14.914], [3.81, 7.939, 9.475], [1.112, 4.947, 7.772], [1.286, 8.006, 6.124], [10.112, 1.703, 10.734], [3.894, 1.523, 9.887], [4.82, 10.1, 6.159], [6.773, 6.34, 7.557], [8.616, 3.571, 11.934], [10.227, 7.679, 9.948], [9.26, 3.594, 6.073], [5.319, 1.043, 6.649], [2.886, 2.719, 9.444], [4.258, 7.956, 13.398], [3.666, 1.343, 13.556], [9.29, 6.03, 7.755], [9.034, 8.709, 6.046], [0.013, 8.662, 5.396], [8.076, 6.075, 6.673], [2.578, 8.879, 5.736], [1.52, 6.485, 5.647], [8.101, 0.973, 6.149], [6.139, 8.493, 15.207], [3.623, 0.205, 10.809], [9.943, 7.674, 11.55], [1.748, 6.924, 14.567], [3.565, 8.89, 8.165], [4.25, 2.17, 6.253], [4.233, 0.586, 12.253], [8.845, 8.833, 11.779], [6.87, 5.486, 22.897], [0.416, 1.662, 17.288], [4.158, 5.723, 22.997], [4.062, 0.263, 19.052], [2.898, 5.224, 12.627], [0.408, 3.485, 19.143], [8.468, 2.626, 17.836], [4.274, 1.821, 23.036], [8.182, 0.372, 23.039], [9.884, 8.71, 17.087], [6.825, 3.802, 19.622], [7.199, 4.503, 17.852], [2.547, 2.27, 16.138], [6.939, 7.414, 22.211], [1.376, 3.679, 21.428], [5.236, 7.436, 23.43], [10.456, 3.604, 23.016], [10.356, 7.461, 19.393], [5.687, 5.876, 18.41], [9.784, 1.501, 19.081], [7.666, 0.577, 15.626], [0.246, 5.538, 18.66], [8.38, 1.409, 20.632], [6.97, 5.749, 16.038], [9.532, 9.194, 22.832], [2.392, 6.746, 19.878], [3.85, 5.52, 19.356], [9.097, 5.173, 17.665], [8.844, 8.761, 19.135], [7.998, 8.172, 23.604], [8.285, 6.296, 21.066], [9.148, 5.223, 22.591], [5.665, 2.07, 21.604], [2.204, 2.812, 18.144], [2.688, 2.23, 21.955], [4.868, 5.51, 21.182], [3.932, 4.742, 15.083], [2.304, 5.136, 22.434], [2.953, 0.112, 23.196], [8.457, 9.127, 21.122], [6.36, 3.992, 21.449], [3.162, 9.267, 18.112], [1.621, 9.444, 16.182], [1.032, 4.427, 16.831], [10.231, 6.883, 23.077], [4.147, 9.05, 22.666], [4.396, 3.099, 16.001], [1.208, 8.699, 18.123], [4.605, 3.771, 23.511], [5.466, 0.131, 23.157], [7.993, 3.41, 22.495], [9.908, 2.201, 14.776], [3.447, 4.574, 17.598], [2.587, 5.812, 16.03], [2.82, 3.938, 19.927], [9.359, 1.915, 22.374], [10.077, 10.135, 14.583], [0.18, 0.466, 22.984], [3.406, 9.846, 20.846], [6.693, 1.185, 17.65], [6.802, 0.23, 21.531], [2.623, 7.131, 12.581], [1.328, 6.815, 17.412], [2.851, 7.464, 22.892], [1.661, 0.334, 21.463], [5.256, 10.362, 17.062], [1.268, 6.941, 21.685], [5.772, 8.885, 21.263], [0.307, 1.872, 20.941], [0.142, 5.298, 20.928], [0.81, 8.91, 21.8], [6.059, 0.532, 19.507], [3.9, 7.345, 16.447], [8.956, 4.883, 14.19], [7.859, 6.211, 14.594], [8.112, 9.149, 16.223], [4.847, 1.998, 14.419], [2.924, 0.208, 14.479], [0.303, 8.27, 15.005], [2.255, 1.181, 19.422], [9.905, 3.326, 16.491], [5.84, 7.202, 16.921], [1.965, 0.193, 10.92], [8.132, 0.706, 12.717], [8.829, 0.88, 14.322], [4.251, 2.061, 18.035], [1.19, 0.885, 15.474], [7.366, 8.152, 17.855], [0.095, 10.065, 19.341], [3.762, 9.372, 16.049], [8.349, 0.074, 18.186], [6.302, 3.073, 16.746], [6.665, 6.666, 13.396]]}, "structure_after_r2SCAN": {"cell_angstrom": [10.5, 10.5, 29.0], "elements": "O O O Si O O Si Si O O O O O O Si O O Si Si O O O Si O O Si Si Si Si O O O Si Si O O O O O O O O O Si O Si O O O O O O Si Si Si O Si O Si O Si O O Si O Si Si O O O O O O O Hf Hf O O O Hf O O O Hf O Hf Hf O O O O Hf O Hf O O Hf O Hf O Hf O O Hf O Hf O O O O O O Hf O O O O Hf Hf Hf O O O O O Hf O Hf O O O Hf Hf Hf O O Hf O Hf O O O O O O O Ge Sc O O Sc O Sc Sc O O Ge O Sc O O Sc O O O", "tags": "010101000100110001111001111100000010100001110011001100111000000011110011212111122111122221111111211112222122122221112211222111121211211221221121111111111111111111111", "positions_angstrom": [[1.491, 1.993, 9.019], [2.46, 3.647, 10.665], [9.067, 2.102, 5.513], [5.815, 8.098, 13.511], [9.126, 8.83, 7.67], [0.562, 4.185, 12.611], [10.117, 4.784, 8.394], [3.852, 3.66, 6.682], [1.049, 8.034, 7.737], [4.289, 9.257, 10.394], [8.272, 7.332, 5.67], [5.706, 0.946, 8.24], [7.689, 2.259, 9.778], [0.173, 10.166, 9.169], [5.2, 6.271, 7.296], [8.322, 10.027, 5.475], [3.523, 3.583, 8.242], [0.803, 0.888, 9.982], [2.126, 3.896, 12.222], [0.682, 8.073, 12.415], [6.362, 9.22, 12.491], [2.605, 4.09, 5.769], [10.39, 8.672, 8.673], [2.553, 2.544, 13.028], [9.392, 6.206, 11.977], [9.013, 2.901, 10.485], [7.597, 9.905, 11.735], [9.538, 4.71, 12.608], [1.323, 4.971, 6.144], [8.034, 4.657, 5.866], [4.728, 7.453, 6.29], [4.507, 6.543, 8.744], [7.152, 0.854, 8.991], [3.943, 8.838, 6.586], [2.715, 7.323, 10.48], [4.949, 4.838, 6.592], [9.829, 4.268, 9.903], [9.481, 3.463, 7.69], [6.614, 1.457, 5.794], [8.233, 0.871, 7.772], [0.058, 4.29, 5.404], [7.22, 10.252, 10.175], [8.805, 7.647, 14.798], [3.785, 7.926, 9.456], [1.112, 4.947, 7.772], [1.286, 8.006, 6.124], [10.115, 1.705, 10.734], [3.882, 1.505, 9.84], [4.82, 10.1, 6.159], [6.773, 6.34, 7.557], [8.602, 3.579, 11.916], [10.184, 7.665, 9.92], [9.26, 3.594, 6.073], [5.319, 1.043, 6.649], [2.883, 2.715, 9.427], [4.214, 7.974, 13.3], [3.657, 1.386, 13.458], [9.29, 6.03, 7.755], [9.034, 8.709, 6.046], [0.013, 8.662, 5.396], [8.076, 6.075, 6.673], [2.578, 8.879, 5.736], [1.52, 6.485, 5.647], [8.101, 0.973, 6.149], [6.126, 8.526, 15.069], [3.62, 0.196, 10.775], [9.896, 7.691, 11.517], [1.681, 6.99, 14.421], [3.565, 8.89, 8.165], [4.25, 2.17, 6.253], [4.267, 0.616, 12.185], [8.779, 8.818, 11.748], [6.763, 5.602, 22.681], [0.332, 1.753, 17.07], [4.051, 5.839, 22.781], [3.975, 0.391, 18.853], [2.859, 5.287, 12.524], [0.276, 3.569, 18.887], [8.398, 2.723, 17.61], [4.167, 1.936, 22.82], [8.075, 0.487, 22.823], [9.822, 8.777, 16.946], [6.754, 3.868, 19.43], [7.129, 4.579, 17.67], [2.475, 2.346, 15.941], [6.832, 7.529, 21.995], [1.269, 3.795, 21.212], [5.129, 7.552, 23.214], [10.349, 3.719, 22.8], [10.301, 7.546, 19.24], [5.606, 5.944, 18.236], [9.7, 1.591, 18.866], [7.578, 0.655, 15.448], [0.151, 5.626, 18.453], [8.289, 1.517, 20.416], [6.873, 5.818, 15.89], [9.425, 9.309, 22.616], [2.354, 6.95, 19.686], [3.749, 5.665, 19.149], [9.013, 5.283, 17.473], [8.785, 8.842, 18.945], [7.891, 8.287, 23.388], [8.178, 6.412, 20.85], [9.041, 5.339, 22.375], [5.558, 2.186, 21.388], [2.109, 2.907, 17.933], [2.581, 2.345, 21.739], [4.761, 5.626, 20.966], [3.873, 4.829, 14.902], [2.197, 5.251, 22.218], [2.846, 0.228, 22.98], [8.35, 9.242, 20.906], [6.253, 4.107, 21.233], [3.081, 9.399, 17.918], [1.537, 9.515, 16.018], [0.958, 4.518, 16.605], [10.124, 6.999, 22.861], [4.04, 9.166, 22.45], [4.32, 3.197, 15.842], [1.15, 8.781, 17.977], [4.498, 3.886, 23.295], [5.359, 0.246, 22.941], [7.886, 3.526, 22.279], [9.853, 2.259, 14.572], [3.376, 4.661, 17.404], [2.539, 5.888, 15.872], [2.654, 4.116, 19.693], [9.252, 2.031, 22.157], [9.953, 10.177, 14.473], [0.073, 0.581, 22.768], [3.304, 9.972, 20.634], [6.626, 1.27, 17.447], [6.695, 0.346, 21.315], [2.572, 7.184, 12.495], [1.262, 6.9, 17.239], [2.744, 7.579, 22.676], [1.554, 0.449, 21.247], [5.169, 10.476, 16.867], [1.161, 7.056, 21.469], [5.666, 9.0, 21.047], [0.204, 1.998, 20.728], [0.043, 5.401, 20.694], [0.703, 9.025, 21.584], [5.97, 0.642, 19.299], [3.833, 7.43, 16.309], [8.926, 4.9, 14.154], [7.812, 6.249, 14.478], [8.067, 9.226, 16.046], [4.828, 2.05, 14.316], [2.872, 0.255, 14.34], [0.239, 8.326, 14.888], [2.151, 1.3, 19.219], [9.827, 3.434, 16.272], [5.773, 7.296, 16.783], [1.965, 0.2, 10.92], [8.059, 0.738, 12.569], [8.752, 0.954, 14.165], [4.144, 2.189, 17.862], [1.109, 0.956, 15.302], [7.307, 8.244, 17.681], [0.033, 10.164, 19.151], [3.674, 9.457, 15.894], [8.276, 0.16, 17.992], [6.213, 3.164, 16.59], [6.632, 6.686, 13.257]]}, "run_times": ["melt and quench of 2 cells with the learned potential PET-MAD, 64 runs (165 atoms): 1,991 to 5,880 s each on 4 vCPUs (AMD EPYC, Intel Xeon).", "r²SCAN relaxation, 128 runs (165 atoms): 129 to 1,307 s each on 16 vCPUs (AMD EPYC, Intel Xeon).", "HSE06 single point, 4 runs (165 atoms): 437 to 1,139 s each on 16 vCPUs (AMD EPYC, Intel Xeon)."]}